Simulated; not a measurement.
{"formula": "TaNbNiPt", "space_group": "P4mm", "property": "electric field gradients and quadrupole couplings", "method": {"name": "r²SCAN", "program": "our DFT code", "known_error": "These runs use's own PAW data, which differ from the ground state's."}, "notes": ["The gradients are for atoms at rest. Vzz is the tensor's principal value of largest size. A coupling is the size of eQVzz/h, for the isotope's tabulated quadrupole moment Q (Stone, IAEA, INDC(NDS)-0833, 2021).", "Spin–orbit coupling is left out, which can move the gradients at and beside Ta and Pt. In our tests it moved some heavy elements' by next to nothing, and Bi's in Bi₂Se₃ by over half.", "We haven't compared a gradient at Pt with measurement, so the known error doesn't cover it."], "caution": "Some of these results are doubtful; see the notes after them.", "values": {"sites": {"Ta": {"Vzz_1e21_V_per_m2": 5.07, "asymmetry": 0.0, "isotope": "181Ta", "quadrupole_coupling_size_MHz": 388, "highest_NQR_line_MHz": 83.2}, "Nb": {"Vzz_1e21_V_per_m2": 2.11, "asymmetry": 0.0, "isotope": "93Nb", "quadrupole_coupling_size_MHz": 16.3, "highest_NQR_line_MHz": 2.72}, "Ni": {"Vzz_1e21_V_per_m2": -3.09, "asymmetry": 0.0, "isotope": "61Ni", "quadrupole_coupling_size_MHz": 12.1, "highest_NQR_line_MHz": 6.04}, "Pt": {"Vzz_1e21_V_per_m2": -17.7, "asymmetry": 0.0, "Vzz_axis": "along c (towards a neighbouring Nb)"}}}, "structure": {"cell": {"a": 3.244, "c": 5.922}, "sites": [["Ta", "1a", 0, 0, 0], ["Nb", "1b", 0.5, 0.5, 0.3037], ["Ni", "1a", 0, 0, 0.5098], ["Pt", "1b", 0.5, 0.5, 0.7634]], "relaxed_in": "r²SCAN", "starting_structure": "a calculated one from the Alexandria database"}, "ground_state": {"method": "r²SCAN", "program": "our DFT code", "energy_above_hull_meV_per_atom": 82, "magnetic_order": "none"}, "notes_on_the_results": {"notes": ["By Löwdin's projections in our DFT code, Pt's d orbitals hold 8.87 electrons, and dxy + dx²−y² − (dxz + dyz)/2 − dz² is +0.06, with z along the axis of Vzz. These counts move charge from anions to cations, so they compare only between sites with like neighbours, and to about 0.03 electron. A positive imbalance makes Vzz more positive, but uneven p orbitals, which aren't counted, often outweigh it.", "The gradient at Pt is what is left of large parts that cancel.", "The gradient at Ni is less sure than the known error says. In our repeats of gradients over 0.3 × 10²¹ V/m² that passed our other checks, our DFT code's and VASP's sizes differed by over a quarter at 17 of 48 sites of Ni, against 4% of the sites of most other elements.", "At Ta, Nb and Ni, a coarser mesh of k-points may change the gradient by up to a quarter, or by 0.04 × 10²¹ V/m² where it is small."]}, "run_times": {"this_property": ["Our DFT code, r²SCAN single point with electric field gradients (4 atoms, 16,128 k-points): 3.0 min on 4 vCPUs (Intel Xeon).", "Our DFT code, r²SCAN single point with electric field gradients on a coarser k-mesh as a check (4 atoms, 6,300 k-points): 2.0 min on 4 vCPUs (Intel Xeon).", "Our DFT code, r²SCAN single point (4 atoms, 3,200 k-points): 36 s on 4 vCPUs (AMD EPYC).", "Together these used 22 vCPU-minutes."]}}